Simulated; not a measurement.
{"formula": "SrNi(SO4)2", "space_group": "R-3", "property": "electronic permittivity and Born charges", "method": {"name": "HSE06 perturbation theory, with the ions held, on the structure from r²SCAN+U (U = 2.4 eV on Ni), in its magnetic order", "program": "dft", "known_error": "In our tests of HSE06 on 15 magnetic insulators, beside four in which it gave no value or didn't finish, the electronic permittivity was typically 6% from the measured one, and no crystal's mean error was much over 10%, except in two compounds of Eu, whose values were 20 and 51% too high."}, "notes": ["The indices and the reflectance, at normal incidence, hold well below the gap and above the vibrations, and the polarisability is by Clausius and Mossotti's relation. A single permittivity is a mean over directions, and the single index and the reflectance follow from the mean electronic permittivity. The principal indices are listed lowest first, and the birefringence is their spread.", "Tensors have x along a and y in the plane of a and b, and a Born tensor is that of the atom at its site's listed position, with a row for each direction of the field. An element's sites are numbered in the structure's order.", "The structure's stability wasn't tested in HSE06.", "The remaining notes are on the crystal's structure and ground state.", "In our tests on oxides of divalent Mn or Ni, the gap in r²SCAN with a U was mostly too narrow, by up to 1.8 eV.", "r²SCAN+U can choose the wrong magnetic order, or give one to a crystal that really has none."], "caution": "The crystal's structure or ground state is in some doubt; see the notes after the results.", "structure": {"cell": {"a": 4.764, "c": 21.249}, "sites": [["Sr", "3a", 0, 0, 0], ["Ni", "3b", 0, 0, 0.5], ["S", "6c", 0, 0, 0.2459], ["O", "6c", 0, 0, 0.3158], ["O", "18f", 0.0083, 0.3002, 0.225]], "relaxed_in": "r²SCAN+U (U = 2.4 eV on Ni)", "starting_structure": "a calculated one from the Alexandria database"}, "values": {"electronic_permittivity": 2.82, "refractive_index": 1.68, "principal_refractive_indices": [1.664, 1.687, 1.687], "birefringence": 0.023, "reflectance_below_the_gap": 0.064, "electronic_polarisability_Å3_per_formula_unit": 12.6, "electronic_permittivity_tensor": [[2.85, 0, 0], [0, 2.85, 0], [0, 0, 2.77]], "born_charges_e": [{"site": "Sr", "mean": 2.58, "tensor": [[2.64, 0.05, 0], [-0.05, 2.64, 0], [0, 0, 2.45]]}, {"site": "Ni", "mean": 2.38, "tensor": [[2.39, -0.29, 0], [0.29, 2.39, 0], [0, 0, 2.37]]}, {"site": "S", "mean": 3.68, "tensor": [[3.76, 0.33, 0], [-0.33, 3.76, 0], [0, 0, 3.52]]}, {"site": "O1", "mean": -1.54, "tensor": [[-1.25, -0.05, 0], [0.05, -1.25, 0], [0, 0, -2.13]]}, {"site": "O2", "mean": -1.54, "tensor": [[-1.23, 0.33, 0], [0.43, -2.13, 0.54], [-0.03, 0.53, -1.27]]}]}, "ground_state": {"method": "r²SCAN+U", "program": "dft", "energy_above_hull_meV_per_atom": 23, "magnetic_order": "ferromagnetic", "kind_of_order_is_decided_in_this_method": false}, "notes_on_the_results": {"notes": ["The remaining notes are on the crystal's structure and ground state.", "The magnetic order is undecided, since the lowest states are too close to rank with confidence."]}, "run_times": {"this_property": ["HSE06 single point (12 atoms, 25 k-points, spin-polarised): 8 s on 16 vCPUs (AMD EPYC).", "HSE06 DFPT permittivity and Born charges with their ground state (12 atoms, 25 k-points, further k-points of its own for the field's response, spin-polarised): 2.0 min on 16 vCPUs (Intel Xeon).", "Together these used 34 vCPU-minutes."]}}